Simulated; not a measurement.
{"formula": "Na2Ti2Sb2O", "space_group": "I4/mmm", "property": "sound speeds, the Debye temperature, and rough estimates of the thermal conductivity", "method": {"name": "Christoffel's equation for sound, starting from the crystal as relaxed in r²SCAN+D4", "program": "dft", "in_general": "The elastic constants, from strained cells in the ground state's own method, give the speeds and the Debye temperature. Cahill's model gives the conductivity of a glass, and Slack's formula a rough one for the crystal, with no scattering calculated and the anharmonicity guessed from Poisson's ratio. In our test on 51 measured crystals, with r²SCAN's elastic constants, Slack's was typically off by a factor of 2.6, either way. The ground state's own program gives the stresses. Our own scripts fit the elastic constants to them, and apply the published formulas.", "caveats": ["The ground state's runs didn't search the filling of the open d or f shell, so a state of lower energy, perhaps with a gap, may have been missed."]}, "caution": "Some of these results are doubtful; see the notes after them.", "values": {"longitudinal_sound_speed_of_a_polycrystal_in_km/s": null, "shear_sound_speed_of_a_polycrystal_in_km/s": null, "Debye_mean_of_the_sound_speeds_in_km/s": null, "highest_sound_speed_in_any_direction_in_km/s": null, "lowest_sound_speed_in_any_direction_in_km/s": null, "acoustic_impedance_of_a_polycrystal_in_MRayl": null, "Debye_temperature_from_the_elastic_constants_in_K": null, "least_lattice_thermal_conductivity_at_300_K_by_Cahill's_model_in_W/(m_K)": null, "lattice_thermal_conductivity_at_300_K_by_Slack's_formula_in_W/(m_K)": null}, "structure": {"cell": {"a": 4.158, "c": 16.421}, "sites": [["Na", "4e", 0, 0, 0.1812], ["Ti", "4c", 0, 0.5, 0], ["Sb", "4e", 0, 0, 0.3783], ["O", "2a", 0, 0, 0]], "relaxed_in": "r²SCAN+D4", "starting_structure": "a measured one from the Crystallography Open Database"}, "notes_on_the_results": {"notes": ["Sound, from the elastic constants by the DFT code's r²SCAN+D4: not settled. A strained cell lies 0.8 meV per atom lower than it would if its stress were linear in the strain, so the stresses give no reliable elastic constants. That can happen where a strain lets an open shell's orbitals or spins settle into another state, or where the crystal is near an instability."]}, "run_times": {"this_calculation": ["r²SCAN+D4 relaxation in a fixed cell for the elastic constants, 9 runs (28 atoms, 6×6×6 k-mesh, spin-polarised): from 2.8 min (3 steps) to 20 min (7 steps) on 16 vCPUs, summing to 90 min.", "r²SCAN+D4 single point for the elastic constants (28 atoms, 6×6×6 k-mesh, spin-polarised): 1.8 min on 16 vCPUs (Intel Xeon).", "dftd4, D4 dispersion coefficients under strain (28 atoms): 2 s on 4 vCPUs (AMD EPYC).", "Together these used 25 vCPU-hours."]}}